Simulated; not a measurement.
{"formula": "Bi4V2O11", "space_group": "P1", "property": "spin–orbit splittings at the band edges", "method": {"name": "r²SCAN with spin–orbit coupling", "program": "dft", "known_error": "In our tests on 11 semiconductors with no atom heavier than tellurium, r²SCAN's split-off energies were typically 5% under the measured ones (in Carrier and Wei, arXiv:cond-mat/0403409), while its gaps are usually too narrow, and its spin splittings have had only one test against measurement (Sakano et al., arXiv:1205.3005)."}, "notes": ["The bands, and so the gap, were made self-consistent with spin–orbit coupling, with no atom moved.", "Coordinates of k are in the reciprocal axes of the conventional cell.", "The remaining notes are on the crystal's structure and ground state.", "With spin–orbit coupling a gap in r²SCAN is usually too narrow, so it needn't be nearer the real one than the gap without."], "caution": "The crystal's structure or ground state is in some doubt; see the notes after the results.", "structure": {"cell": {"a": 5.711, "b": 6.886, "c": 8.475, "alpha": 76.56, "beta": 75.04, "gamma": 69.87}, "sites": [["Bi", "1a", 0, 0, 0], ["Bi", "1a", 0.0736, 0.4235, 0.6472], ["Bi", "1a", 0.579, 0.604, 0.3436], ["Bi", "1a", 0.9062, -0.0051, 0.5398], ["V", "1a", 0.4451, 0.1384, 0.2945], ["V", "1a", 0.5839, 0.8214, 0.9024], ["O", "1a", 0.0208, 0.059, 0.7404], ["O", "1a", 0.1744, 0.0928, 0.2877], ["O", "1a", 0.217, 0.6985, 0.5122], ["O", "1a", 0.3456, 0.7186, 0.011], ["O", "1a", 0.4012, 0.297, 0.4414], ["O", "1a", 0.4439, 0.0746, 0.8564], ["O", "1a", 0.5894, 0.2403, 0.1142], ["O", "1a", 0.659, 0.8958, 0.3561], ["O", "1a", 0.7524, 0.7292, 0.7172], ["O", "1a", 0.7974, 0.7762, 0.0321], ["O", "1a", 0.8289, 0.4218, 0.5027]], "relaxed_in": "r²SCAN", "starting_structure": "a calculated one from the Alexandria database"}, "values": {"r²SCAN_gap_without_the_coupling_eV": 3.19, "r²SCAN_gap_with_the_coupling_eV": 2.89, "valence_top_at": "near k = (0.04, 0.04, 0)", "conduction_bottom_at": "near k = (−0.23, 0.37, 0.15)", "valence_spin_splitting_meV": 15, "valence_spin_splitting_coefficient_α_eV_Å": 0.17, "conduction_spin_splitting_meV": 440}, "ground_state": {"method": "r²SCAN", "program": "dft", "energy_above_hull_meV_per_atom": 80, "magnetic_order": "none"}, "notes_on_the_results": {"notes": ["Without the coupling, neither edge is a threefold level that lies clear of the other bands, so no split-off energy is given.", "Spins at the valence edge: the band's two branches lie 15 meV apart. The edge lies 0.054 Å⁻¹ from Γ, where time reversal makes them meet, and 4.1 meV higher than the band there. Near Γ they part by 2αk, with a linear coefficient α of 0.17 eV Å roughly along [1 3 0] and next to nothing across it. The spins keep mostly to one axis, roughly along [3 −1 0]. Their component along it makes up 94% of their squared length, with each direction of k weighted by its splitting squared. Rashba's pattern makes up 64% of the spins' squared length, with the same weights.", "Spins at the conduction edge: the next level's spin isn't opposed to the edge's. The edge and the nearest level with an opposed spin lie 439 meV apart, with their spins roughly along [1 3 −3]. The edge is a valley away from the k-points at which time reversal makes them meet, so it has no linear coefficient. Of such points the band comes nearest to the edge at the zone-boundary point k = (0.5, 0.5, 0.5), 95 meV higher, near which its branches part by 2αk, with α of 0.33 eV Å roughly along [1 3 0], 0.20 roughly along [3 −1 0], and next to nothing at right angles to both.", "The remaining notes are on the crystal's structure and ground state.", "Such an estimate is often off by about 10 meV per atom. The estimate rests on a structure that a learned potential relaxed, and DFT didn't.", "Another structure of this formula, one from the Materials Project in space group P2_1/c, lies 75 meV per atom below the crystal.", "Without spin–orbit coupling, a wide gap in r²SCAN of an oxide of Bi is typically within about 10% of the measured edge of absorption."]}, "run_times": {"this_property": ["r²SCAN+SOC single point with band energies (17 atoms, 32 k-points, with a search for the band edges over many further k-points): 97 s on 16 vCPUs (Intel Xeon)."]}}